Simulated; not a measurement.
{"formula": "BaCoBr4", "space_group": "I4_1/amd", "property": "Bader charges", "method": {"name": "r²SCAN+U+rVV10 (U = 2.3 eV on Co), with Bader's analysis of the density", "program": "our DFT code", "known_error": "In our tests on over 100 crystals, our DFT code's and VASP's mean charges of an element differed by 0.01 e in the median, and by about 0.3 e at most, in perchlorates, where our DFT code's match a calculation with all the electrons."}, "notes": ["A Bader charge is not an oxidation state: in a salt it's usually smaller, and in an alloy it also counts how the atoms share the space.", "Our own script averages the atoms' charges, and gives any maximum of the density on a bond between two like atoms of a non-metal or metalloid to those atoms.", "The remaining notes are on the crystal's structure and ground state.", "In our tests on five chlorides and bromides, the gap in r²SCAN with a U was up to 1.5 eV too narrow.", "r²SCAN+U+rVV10 can choose the wrong magnetic order, or give one to a crystal that really has none."], "structure": {"origin_choice": 2, "cell": {"a": 10.104, "c": 8.616}, "sites": [["Ba", "4a", 0, 0.75, 0.125], ["Co", "4b", 0, 0.25, 0.375], ["Br", "16h", 0, 0.0662, 0.1973]], "relaxed_in": "r²SCAN+U+rVV10 (U = 2.3 eV on Co)", "starting_structure": "a calculated one from the Alexandria database"}, "values": {"mean_charges_e": {"Ba": 1.58, "Co": 1.11, "Br": -0.67}, "mean_basin_volumes_Å3": {"Ba": 27.1, "Co": 14.1, "Br": 41.6}}, "ground_state": {"method": "r²SCAN+U+rVV10", "program": "our DFT code", "energy_above_hull_meV_per_atom": 72, "magnetic_order": "antiferromagnetic"}, "notes_on_the_results": {"notes": ["The basins leave out 6% of the cell, where the density is under 0.001 electrons per bohr³."]}, "run_times": {"this_property": ["Our DFT code, r²SCAN+U+rVV10 single point with Bader charges (12 atoms, 5×5×5 k-mesh, spin-polarised): 43 s on 16 vCPUs (Intel Xeon)."]}}